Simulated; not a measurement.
{"formula": "U3NpOs2", "space_group": "Cm", "property": "relaxed structure and formation energy", "method": {"name": "r²SCAN", "program": "dft", "known_error": "On compounds of Pa to Cm in our tests, with or without rVV10, it missed over 50 measured formation enthalpies by 0.07 to 0.08 eV per atom and 147 volumes by 2.2% on average."}, "notes": ["The values with spin–orbit coupling rest on a further run, with no atom moved and the spins started along c. All the others leave it out. With Pa to Cm we haven't tested the coupling's effect on the formation energy against measurement, and it can differ much between functionals and between programs.", "The hull is built from a list of measured and predicted phases of these elements, in the same method. Most of those were relaxed by a learned potential and then loosely by DFT, which in a few left the potential's cell as it was.", "In our tests the cohesive energies of 22 transition metals missed by 0.4 eV per atom on average, and a compound carries its elements' errors in proportion.", "In our tests the cohesive energies of Th to Cm missed by up to 1 eV per atom.", "The states at the Fermi level are averaged over about 0.1 eV.", "A label such as U1 counts that element's sites, in the structure's order.", "Our list of phases has no other structure of this formula, so none was compared.", "A partly filled 5f shell has several states in r²SCAN, and a calculation can end in one that is up to 0.1 eV per atom above the lowest, with another gap and another ranking of the magnetic orders. In our tests, r²SCAN's volumes for metals with moments on uranium, plutonium or americium ran from 6% too small to 15% too large.", "The moments on uranium and neptunium are the spins alone, without the orbital moment, which opposes the spin and is usually as large or larger. The real moments on uranium and neptunium, and their order, may be quite different, and in many such metals they vanish.", "Uranium and neptunium have no stable isotopes, so this crystal is radioactive.", "DFT can miss strong correlation in the 5f bands of uranium and neptunium, so the real states at the Fermi level may be quite different.", "r²SCAN can give a metal moments that are too large, or that the real one lacks, and can choose the wrong order."], "caution": "Some of these results are doubtful; see the notes after them.", "values": {"formation_energy_eV_per_atom": -0.155, "energy_above_hull_meV_per_atom": 42, "cohesive_energy_eV_per_atom": 6.32, "band_gap_eV": 0.0, "states_at_fermi_level_per_eV_per_atom": 1.14, "unenhanced_sommerfeld_coefficient_mJ_per_K2_per_mol_of_atoms": 2.7, "density_g_per_cm3": 20.05, "volume_Å3_per_atom": 18.38, "magnetic_order": "antiferromagnetic", "kind_of_order_is_decided_in_this_method": true, "net_moment_μB_per_formula_unit": 0.0, "formation_energy_with_spin_orbit_eV_per_atom": -0.167, "band_gap_with_spin_orbit_eV": 0.0, "states_at_fermi_level_with_spin_orbit_per_eV_per_atom": 1.35, "dimensions_of_bonding": 3, "is_polar": true, "nearest_neighbours_Å": {"U–Np": 2.56, "U–U": 2.58, "U–Os": 2.79}, "neighbours": {"U1": "3 U (1 at 2.58, 1 at 2.85 and 1 at 3.36 Å), 2 Np at 2.69 Å and 6 Os at 2.79 to 3.30 Å", "U2": "5 U (3 at 2.58 to 2.73 and 2 at 3.36 to 3.64 Å), 3 Np (1 at 2.72 and 2 at 3.41 Å) and 6 Os at 2.93 to 3.23 Å", "U3": "2 Np at 2.56 and 3.37 Å, 4 U (2 at 2.73, 1 at 2.85 and 1 at 3.64 Å) and 6 Os at 2.81 to 3.31 Å", "Np": "7 U (4 at 2.56 to 2.72 and 3 at 3.37 to 3.41 Å) and 6 Os at 2.97 to 3.20 Å", "Os1": "9 U at 2.81 to 3.30 Å, 2 Os at 2.94 and 3.07 Å and 3 Np (2 at 2.97 and 1 at 3.17 Å)", "Os2": "9 U at 2.79 to 3.31 Å, 2 Os at 2.94 and 3.07 Å and 3 Np (1 at 3.15 and 2 at 3.20 Å)"}, "lowest_mixture_of_other_formulas": [{"formula": "U2Os", "space_group": "C2/m", "share_of_atoms": 0.75, "formation_energy_eV_per_atom": -0.222, "structure_is_by_analogy": true}, {"formula": "Np2Os", "space_group": "I4/mmm", "share_of_atoms": 0.25, "formation_energy_eV_per_atom": -0.123, "structure_is_from": "Alexandria"}], "energy_above_that_mixture_meV_per_atom": 42}, "structure": {"cell": {"a": 10.125, "b": 4.567, "c": 5.93, "beta": 126.45}, "sites": [["U", "2a", 0, 0, 0], ["U", "2a", 0.0225, 0, 0.4563], ["U", "2a", 0.3499, 0, 0.37], ["Np", "2a", 0.338, 0, 0.9267], ["Os", "2a", 0.6462, 0, 0.9126], ["Os", "2a", 0.7057, 0, 0.4617]], "relaxed_in": "r²SCAN", "before_relaxation": {"source": "a calculated one from the Alexandria database", "space_group": "Cm", "cell": {"a": 10.008, "b": 4.509, "c": 5.88, "beta": 124.56}, "sites": [["U", "2a", 0, 0, 0], ["U", "2a", 0.0523, 0, 0.4945], ["U", "2a", 0.3657, 0, 0.3797], ["Np", "2a", 0.3492, 0, 0.9396], ["Os", "2a", 0.6623, 0, 0.9329], ["Os", "2a", 0.7183, 0, 0.4654]]}}, "notes_on_the_results": {"notes": ["DFT reaches this structure both by itself and after a learned potential has taken the relaxation's first steps. No distortion of lower symmetry was looked for, except any that an order of spins or orbitals brings, so the crystal may be unstable against one.", "The formation energy is relative to α-U, α-Np and hcp Os.", "Spin–orbit coupling's change in the states at the Fermi level is so large that it may come from a sharp peak in the density of states, and is then unreliable."]}, "run_times": {"relaxation_and_ground_state": ["The learned potential PET-OMat, first guess at the structure, which DFT may not use (6 atoms): 7 s on 4 vCPUs (AMD EPYC).", "r²SCAN single point, 15 runs (6 atoms): from 56 s (288 k-points, light settings) to 8.0 min (320 k-points, spin-polarised, light settings) on 4 vCPUs, summing to 46 min.", "r²SCAN single point, 56 runs (spin-polarised): from 27 s (12 atoms, 160 k-points, light settings) to 11 min (12 atoms, 480 k-points) on 16 vCPUs, summing to 2.7 h.", "r²SCAN single point (12 atoms, 480 k-points, spin-polarised): 8.4 min on 32 vCPUs (Intel Xeon).", "r²SCAN relaxation, 14 runs: from 79 s (6 atoms, 384 k-points, 12 steps) to 35 min (12 atoms, 196 k-points, spin-polarised, 10 steps) on 16 vCPUs, summing to 2.6 h.", "r²SCAN single point with band energies (12 atoms, 480 k-points, bands at 282 k-points, spin-polarised): 13 min on 16 vCPUs (Intel Xeon).", "r²SCAN single point with density of states (12 atoms, 100 k-points, 800-point k-mesh for the density of states, spin-polarised): 4.1 min on 16 vCPUs (Intel Xeon).", "r²SCAN+SOC single point with density of states (12 atoms, 100 k-points, 800-point k-mesh for the density of states): 18 min on 16 vCPUs (Intel Xeon).", "Together these used 103 vCPU-hours."]}}